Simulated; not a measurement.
{"material": "amorphous SiO₂/largely crystalline HfO₂ with an oxide layer of 50% Dy and 50% Hg", "family": "dipole layers between amorphous silica and largely crystalline hafnia", "design": {"dopant": "Hg", "codopant": "Dy", "share": 50}, "added_cations_1e14_per_cm2": {"Dy": 3.63, "Hg": 3.63}, "method": "Learned potentials made this structure. NEP89 quenched the two films, and PET-MAD relaxed them, and then, with every mass set to 25 u, melted the middle of the stack at 5000 K, held it at 3200 K for 4.5 ps, cooled it to 1400 K in 9 ps and then to 100 K, and relaxed it. r²SCAN in our DFT code at 500 eV (PAW, Γ point, dipole correction) then relaxed it for up to 12 steps, towards 0.12 eV/Å. Atoms tagged 0 stayed where the potentials put them, and those tagged 2 moved as one body. The undoped stacks' and crystalline oxides' values were calculated beforehand in our DFT code, with the same PAW files. A threshold shift is the vacuum step of a blank, which is the same stack with a layer of HfO₂, less this stack's. The learned potential is poor for open 4f shells, so it melted Y in place of Dy, and only the DFT relaxation tells the two apart. There Dy is trivalent, with its 4f electrons held in the core, so their levels are left out of the gap.", "check_against_measurements": "This method missed its check: for six elements, differences between mean shifts were 0.32 V off, where 0.25 was allowed and predicting no change gives 0.44. That supports a large change's direction, and not its size. The other quantities are unchecked. Measured with Dy alone, in other stacks: about −0.25 V from a 1 nm cap, of which an unknown share reached the interface (Van Elshocht et al., Journal of Vacuum Science and Technology B 27, 209, 2009). No measured shift was compared for Hg.", "limits": "There is no silicon channel, gate metal or fixed charge, and the layer was put at the interface by hand. The potentials have no explicit long-range electrostatics. PET-MAD's energies favour large dipoles more than r²SCAN's do, so it probably exaggerates differences between layers. The slab's free faces can set its gap. The melt's height is fixed by an assumed volume for each oxide, which the added thickness mostly repeats.", "note": "This is one small glass. Its step scatters from glass to glass by 0.6 to 1.2 V, depending on the layer, so only the mean of many is a prediction. A state's shares are as our DFT code divides it among the atoms, and another division would give other shares.", "caution": "Some of these results are doubtful; see the notes after them.", "zero_of_the_shifts": "The blank only adds HfO₂ to HfO₂, which should shift nothing, yet its vacuum step lies 0.26 ± 0.05 V from that of the stack with no layer, for an unknown cause. So the zero of these shifts is unsure by about that much, and those from the blank were mostly more negative than the measured ones.", "r2SCAN": {"vacuum_step_hafnia_less_silica_eV": 0.49, "slab_gap_eV": 1.558, "highest_filled_state_shares": {"Si": 0.0, "O": 0.95, "Hf": 0.05, "Hg": 0.0, "Dy": 0.0}, "lowest_empty_state_shares": {"Si": 0.01, "O": 0.48, "Hf": 0.02, "Hg": 0.49, "Dy": 0.01}, "threshold_shift_V": -2.407, "largest_force_left_eV_per_angstrom": 0.625, "dopants": {"Dy": {"effective_coordination_number": 5.39, "oxygen_bond_angstrom": 2.236, "share_of_its_oxygens_on_Si": 0.0, "share_of_its_oxygens_on_Hf": 0.73}, "Hg": {"effective_coordination_number": 2.11, "oxygen_bond_angstrom": 2.047, "share_of_its_oxygens_on_Si": 0.12, "share_of_its_oxygens_on_Hf": 0.5}}, "Si_O_Si_bridges": 47, "oxygens_on_one_Si": 2, "O_O_bonds": 0}, "structure_from_the_learned_potentials": {"cell_angstrom": [10.5, 10.5, 29.0], "elements": "Si Si O O Si O Si O O O O O Si O O O Si O O O O Si O O Si O O O O O Si O O O O O O Si O O Si O O O Si O O O O O O Si O Si O O O Si O Si Si O Si Si Si Si Si O Si O Si O O O O Hf O Hf O O Hf O O Hf Hf Hf O Hf Hf O Hf O O O O O O O O Hf Hf O O O Hf Hf O Hf O O O O O Hf O O Hf Hf O O O Hf O O O O O Hf O O O Hf Hf O O O O Hf Hf Hf O O O O Hg Hg O O Dy Dy O O Hg O O O O O O Hg Dy Dy", "tags": "111011001010100101001111001110011000111011100111001000000111101000000110222122221111121121111222212122212212221121122211112111211122212211212121111111111111111111", "positions_angstrom": [[9.761, 7.459, 11.551], [10.008, 4.605, 11.228], [9.47, 7.598, 9.96], [8.092, 8.083, 7.684], [0.213, 2.869, 8.981], [8.382, 7.501, 12.374], [3.524, 4.917, 7.709], [3.116, 3.634, 6.765], [1.928, 9.514, 10.26], [4.098, 6.416, 5.217], [4.09, 3.223, 11.294], [0.769, 2.7, 5.788], [1.405, 9.701, 11.809], [2.774, 8.664, 6.187], [2.64, 6.227, 7.35], [7.601, 1.315, 9.67], [5.498, 5.743, 5.849], [0.239, 4.288, 9.793], [1.29, 6.825, 5.261], [4.812, 10.078, 5.781], [4.414, 8.471, 10.196], [4.458, 4.605, 10.51], [0.008, 6.025, 11.818], [3.874, 0.53, 10.754], [6.309, 0.128, 5.975], [5.06, 5.32, 7.356], [5.74, 7.976, 12.513], [4.337, 6.009, 11.323], [3.421, 4.64, 9.276], [6.863, 2.955, 7.419], [2.055, 2.389, 6.744], [5.179, 2.038, 9.188], [4.1, 2.005, 17.961], [10.346, 6.828, 7.602], [1.585, 2.335, 8.302], [8.13, 5.674, 8.697], [2.6, 9.319, 12.816], [7.457, 0.862, 11.244], [6.071, 1.578, 11.725], [6.619, 6.899, 5.793], [10.23, 1.772, 11.666], [10.304, 1.745, 10.048], [6.588, 6.871, 10.356], [3.594, 10.123, 8.216], [2.75, 7.057, 5.956], [8.381, 4.758, 11.067], [6.016, 4.422, 10.036], [7.346, 9.788, 11.591], [6.418, 1.572, 5.216], [9.166, 7.465, 5.362], [8.727, 1.377, 12.085], [3.431, 10.082, 6.61], [10.021, 4.987, 5.851], [7.791, 7.989, 6.076], [2.642, 0.963, 6.246], [6.151, 4.342, 5.242], [6.517, 0.387, 7.56], [5.222, 7.378, 11.098], [0.846, 0.716, 12.17], [3.471, 9.752, 9.803], [4.792, 1.854, 10.757], [9.66, 3.036, 7.771], [7.282, 5.424, 10.054], [9.029, 7.041, 8.523], [10.364, 6.546, 5.992], [6.956, 3.012, 5.785], [6.589, 1.735, 8.446], [8.534, 3.008, 5.389], [9.867, 3.431, 6.196], [10.419, 3.325, 12.168], [7.25, 8.622, 12.755], [7.341, 9.453, 5.523], [6.019, 7.434, 23.778], [8.411, 9.182, 21.77], [3.212, 0.433, 23.725], [2.941, 2.152, 19.703], [5.69, 2.183, 21.967], [9.828, 0.43, 22.256], [6.018, 0.434, 23.778], [3.162, 9.184, 21.768], [0.268, 7.244, 18.226], [7.818, 3.917, 14.718], [5.919, 0.144, 16.304], [8.17, 2.182, 19.574], [0.367, 3.944, 18.422], [7.163, 9.182, 23.355], [1.773, 7.373, 19.911], [0.344, 0.487, 18.248], [4.577, 7.433, 22.251], [10.028, 7.729, 16.393], [2.79, 9.127, 19.663], [8.306, 0.946, 15.507], [1.777, 0.42, 19.83], [5.69, 5.682, 21.966], [3.161, 2.184, 21.769], [0.77, 0.43, 23.781], [3.161, 5.686, 21.769], [4.194, 9.163, 18.192], [8.46, 3.934, 23.73], [8.156, 5.665, 19.615], [1.915, 5.68, 23.356], [6.019, 3.934, 23.78], [0.44, 9.182, 21.968], [9.125, 9.849, 17.833], [7.164, 5.682, 23.356], [1.914, 2.181, 23.356], [9.608, 3.941, 20.14], [7.164, 2.182, 23.356], [0.769, 3.931, 23.784], [3.21, 3.933, 23.724], [1.561, 2.234, 18.199], [4.307, 7.465, 20.165], [8.411, 2.184, 21.772], [5.536, 7.438, 18.439], [1.232, 9.086, 18.24], [3.211, 7.434, 23.727], [9.827, 7.431, 22.256], [4.578, 3.934, 22.252], [6.788, 9.134, 18.078], [7.032, 7.428, 19.885], [9.564, 2.26, 18.132], [2.888, 5.703, 19.659], [0.439, 5.681, 21.969], [7.004, 0.446, 19.846], [4.263, 3.86, 20.145], [9.551, 7.52, 19.9], [0.438, 2.181, 21.971], [5.538, 0.387, 18.359], [6.863, 5.791, 17.963], [4.318, 0.486, 20.12], [0.771, 7.431, 23.781], [1.916, 9.18, 23.355], [9.827, 3.931, 22.257], [1.516, 5.676, 18.058], [8.46, 7.433, 23.731], [8.46, 0.432, 23.729], [7.118, 3.928, 19.818], [8.189, 9.262, 19.609], [4.578, 0.434, 22.253], [7.743, 9.766, 16.162], [5.689, 9.184, 21.965], [9.572, 0.415, 20.119], [8.411, 5.685, 21.771], [6.764, 2.094, 17.932], [9.681, 3.615, 15.328], [3.803, 8.131, 15.676], [5.705, 7.444, 16.247], [4.237, 1.859, 14.744], [5.493, 3.95, 18.309], [6.9, 5.667, 15.804], [0.944, 3.704, 16.226], [4.234, 5.831, 18.2], [1.274, 8.8, 15.67], [1.208, 0.52, 16.307], [9.47, 5.512, 18.087], [5.556, 4.107, 16.108], [7.441, 8.978, 14.281], [1.784, 3.952, 19.908], [0.176, 8.68, 12.028], [3.538, 0.289, 13.801], [2.53, 2.19, 16.234], [6.464, 2.182, 15.522]]}, "structure_after_r2SCAN": {"cell_angstrom": [10.5, 10.5, 29.0], "elements": "Si Si O O Si O Si O O O O O Si O O O Si O O O O Si O O Si O O O O O Si O O O O O O Si O O Si O O O Si O O O O O O Si O Si O O O Si O Si Si O Si Si Si Si Si O Si O Si O O O O Hf O Hf O O Hf O O Hf Hf Hf O Hf Hf O Hf O O O O O O O O Hf Hf O O O Hf Hf O Hf O O O O O Hf O O Hf Hf O O O Hf O O O O O Hf O O O Hf Hf O O O O Hf Hf Hf O O O O Hg Hg O O Dy Dy O O Hg O O O O O O Hg Dy Dy", "tags": "111011001010100101001111001110011000111011100111001000000111101000000110222122221111121121111222212122212212221121122211112111211122212211212121111111111111111111", "positions_angstrom": [[9.752, 7.47, 11.584], [9.969, 4.573, 11.225], [9.46, 7.583, 9.981], [8.092, 8.083, 7.684], [0.212, 2.873, 8.98], [8.389, 7.707, 12.417], [3.524, 4.917, 7.709], [3.116, 3.634, 6.765], [2.013, 9.442, 10.329], [4.098, 6.416, 5.217], [4.034, 3.212, 11.238], [0.769, 2.7, 5.788], [1.45, 9.675, 11.852], [2.774, 8.664, 6.187], [2.64, 6.227, 7.35], [7.599, 1.361, 9.667], [5.498, 5.743, 5.849], [0.235, 4.287, 9.802], [1.29, 6.825, 5.261], [4.812, 10.078, 5.781], [4.477, 8.452, 10.179], [4.426, 4.596, 10.491], [-0.101, 5.994, 11.862], [3.932, 0.502, 10.742], [6.309, 0.128, 5.975], [5.06, 5.32, 7.356], [5.731, 7.855, 12.546], [4.319, 5.993, 11.319], [3.382, 4.661, 9.27], [6.863, 2.955, 7.419], [2.055, 2.389, 6.744], [5.164, 2.037, 9.157], [3.224, 2.991, 17.318], [10.346, 6.828, 7.602], [1.585, 2.335, 8.302], [8.13, 5.674, 8.697], [2.606, 9.54, 12.976], [7.403, 0.899, 11.229], [6.066, 1.696, 11.711], [6.619, 6.899, 5.793], [10.195, 1.736, 11.639], [10.274, 1.742, 10.022], [6.611, 6.845, 10.369], [3.594, 10.123, 8.216], [2.75, 7.057, 5.956], [8.341, 4.685, 11.042], [5.976, 4.424, 9.994], [7.131, 9.809, 11.437], [6.418, 1.572, 5.216], [9.166, 7.465, 5.362], [8.727, 1.245, 12.066], [3.431, 10.082, 6.61], [10.021, 4.987, 5.851], [7.791, 7.989, 6.076], [2.642, 0.963, 6.246], [6.151, 4.342, 5.242], [6.517, 0.387, 7.56], [5.234, 7.332, 11.082], [0.813, 0.671, 12.09], [3.522, 9.731, 9.803], [4.783, 1.868, 10.726], [9.66, 3.036, 7.771], [7.269, 5.389, 10.037], [9.029, 7.041, 8.523], [10.364, 6.546, 5.992], [6.956, 3.012, 5.785], [6.589, 1.735, 8.446], [8.534, 3.008, 5.389], [9.867, 3.431, 6.196], [10.363, 3.284, 12.155], [7.159, 8.738, 12.681], [7.341, 9.453, 5.523], [5.158, 8.401, 23.127], [7.55, 10.15, 21.12], [2.35, 1.4, 23.074], [2.056, 3.117, 19.06], [4.828, 3.151, 21.316], [8.967, 1.397, 21.605], [5.157, 1.401, 23.127], [2.3, 10.152, 21.118], [-0.464, 8.181, 17.632], [6.858, 4.983, 14.223], [4.989, 1.077, 15.656], [7.256, 3.194, 18.957], [-0.502, 4.881, 17.771], [6.301, 10.15, 22.704], [0.912, 8.346, 19.203], [-0.591, 1.466, 17.858], [3.716, 8.401, 21.6], [9.95, 8.394, 15.547], [1.935, 10.134, 19.057], [7.369, 1.799, 14.776], [0.865, 1.413, 19.327], [4.828, 6.65, 21.315], [2.3, 3.152, 21.118], [-0.092, 1.397, 23.13], [2.3, 6.654, 21.118], [3.233, 10.141, 17.453], [7.598, 4.901, 23.079], [7.313, 6.635, 18.95], [1.053, 6.648, 22.705], [5.157, 4.902, 23.129], [-0.422, 10.149, 21.317], [8.299, 10.643, 17.149], [6.302, 6.65, 22.706], [1.053, 3.148, 22.705], [8.711, 4.915, 19.459], [6.302, 3.149, 22.706], [-0.092, 4.898, 23.133], [2.348, 4.9, 23.073], [0.673, 3.09, 17.499], [3.432, 8.481, 19.495], [7.549, 3.152, 21.121], [4.664, 8.376, 17.823], [0.393, 10.163, 17.595], [2.349, 8.401, 23.076], [8.965, 8.398, 21.606], [3.716, 4.901, 21.601], [5.867, 10.101, 17.48], [6.173, 8.353, 19.232], [8.66, 3.18, 17.51], [2.042, 6.615, 19.044], [-0.423, 6.648, 21.318], [6.151, 1.431, 19.162], [3.379, 4.832, 19.471], [8.695, 8.518, 19.247], [-0.423, 3.149, 21.32], [4.645, 1.38, 17.723], [5.978, 6.782, 17.193], [3.425, 1.392, 19.433], [-0.091, 8.398, 23.13], [1.054, 10.147, 22.704], [8.965, 4.898, 21.606], [0.709, 6.577, 17.456], [7.598, 8.401, 23.08], [7.599, 1.399, 23.078], [6.223, 4.929, 19.124], [7.295, 10.164, 18.998], [3.717, 1.402, 21.602], [6.837, 10.708, 15.622], [4.828, 10.151, 21.314], [8.7, 1.347, 19.452], [7.549, 6.652, 21.12], [5.875, 3.066, 17.24], [8.748, 4.748, 14.774], [2.598, 9.066, 15.44], [4.585, 8.462, 15.65], [3.463, 2.819, 14.124], [4.605, 4.925, 17.651], [5.636, 6.642, 15.024], [0.033, 4.721, 15.609], [3.36, 6.792, 17.57], [0.073, 10.193, 15.125], [0.61, 1.597, 15.154], [8.678, 6.55, 17.444], [4.393, 5.025, 15.421], [7.131, 9.317, 14.151], [0.897, 4.858, 19.246], [0.288, 8.592, 12.05], [3.128, 0.966, 13.595], [1.755, 3.337, 15.538], [5.596, 3.146, 14.925]]}, "notes_on_the_results": {"known_limit": "Where our DFT code holds a lanthanide's 4f shell in the core, it uses pslibrary's PAW files with an added f projector. That projector was set by agreement with VASP, so a repeat in VASP isn't wholly independent. "}, "run_times": ["melt and quench of 2 cells with the learned potential PET-MAD, 64 runs (162 atoms): 2,277 to 5,205 s each on 4 vCPUs (AMD EPYC, Intel Xeon).", "r²SCAN relaxation in our DFT code, 122 runs (162 atoms): 187 to 1,549 s each on 16 vCPUs (AMD EPYC, Intel Xeon).", "HSE06 single point in our DFT code, 3 runs (162 atoms): 560 to 1,473 s each on 16 vCPUs (AMD EPYC, Intel Xeon)."]}